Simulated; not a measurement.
{"formula": "SmAsTe", "space_group": "Pnma", "property": "Bader charges", "method": {"name": "r²SCAN+rVV10, with Bader's analysis of the density", "program": "our DFT code", "known_error": "In our tests on ten compounds of lanthanides with 4f in the core, our DFT code's charge on the lanthanide was 0.03 to 0.08 e higher than VASP's, and no other element's differed by more."}, "notes": ["A Bader charge is not an oxidation state: in a salt it's usually smaller, and in an alloy it also counts how the atoms share the space.", "Our own script averages the atoms' charges, and gives any maximum of the density on a bond between two like atoms of a non-metal or metalloid to those atoms.", "The values leave out spin–orbit coupling.", "The remaining notes are on the crystal's structure and ground state.", "Sm is calculated as trivalent, with its 4f electrons held in the core, so their moment and levels are left out. Its PAW file is pslibrary's, regenerated with an added f projector that was set by agreement with VASP.", "Sm's empty 4f level may really lie below the conduction band, and narrow the gap.", "Without spin–orbit coupling, a narrow gap in r²SCAN+rVV10 of a compound of Sb, Te, Hg or Tl can be too wide as well as too narrow.", "The ground state's values with spin–orbit coupling are our DFT code's without it, plus the changes that VASP finds in r²SCAN, since our DFT code can't add it with our PAW files that hold 4f electrons in the core."], "caution": "The crystal's structure or ground state is in some doubt; see the notes after the results.", "structure": {"cell": {"a": 7.636, "b": 4.085, "c": 10.048}, "sites": [["Sm", "4c", 0.2285, 0.25, 0.1583], ["As", "4c", 0.0938, 0.25, 0.4613], ["Te", "4c", 0.0874, 0.25, 0.8516]], "relaxed_in": "r²SCAN+rVV10", "starting_structure": "a measured one from the Crystallography Open Database"}, "values": {"mean_charges_e": {"Sm": 1.67, "As": -0.61, "Te": -1.05}, "mean_basin_volumes_Å3": {"Sm": 18.6, "As": 24.8, "Te": 35.0}}, "ground_state": {"method": "r²SCAN+rVV10", "program": "our DFT code", "energy_above_hull_meV_per_atom": 0, "magnetic_order_without_4f_moments": "none"}, "notes_on_the_results": {"notes": ["The remaining notes are on the crystal's structure and ground state.", "Learned potentials relaxed some other structures of this formula and put them higher, and DFT didn't calculate them, so one may still be lower.", "The ground state's band edges weren't searched for again with spin–orbit coupling, so its gap with that may be too wide."]}, "run_times": {"this_property": ["Our DFT code, r²SCAN+rVV10 single point with Bader charges (12 atoms, 120 k-points): 39 s on 4 vCPUs (AMD EPYC)."]}}